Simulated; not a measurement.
{"formula": "Pt9AgGa2", "space_group": "P4/mmm", "property": "plasma frequency and Fermi velocity", "method": {"name": "r²SCAN", "program": "The DFT code and BoltzTraP2 26.3.1", "known_error": "In our tests on 28 metals, its plasma frequencies missed the measured ones by 13% in the median and were mostly too high, most of all in the magnets Fe and FeSn, at 1.7 and 2.6 times the measured."}, "notes": ["BoltzTraP2 interpolated the bands from 1800 irreducible k-points. The sums over the Fermi surface are at 300 K, without spin–orbit coupling. The plasma frequency is Drude's, unscreened. All electrons are taken to have one mean free path λ, which isn't calculated. Correlations that make electrons heavier are left out."], "values": {"plasma_frequency_eV": 4.67, "rms_fermi_velocity_1e5_m_per_s": 3.56, "resistivity_times_mean_free_path_1e-16_ohm_m2": 9.26, "lowest_plasma_frequency_eV": 3.96, "highest_plasma_frequency_eV": 4.99, "resistivity_times_mean_free_path_along_best_axis_1e-16_ohm_m2": 8.1, "resistivity_times_mean_free_path_along_worst_axis_1e-16_ohm_m2": 13.0}, "structure": {"cell": {"a": 3.933, "c": 11.777}, "sites": [["Pt", "1a", 0, 0, 0], ["Pt", "2e", 0, 0.5, 0.5], ["Pt", "2g", 0, 0, 0.3372], ["Pt", "4i", 0, 0.5, 0.1736], ["Ag", "1c", 0.5, 0.5, 0], ["Ga", "2h", 0.5, 0.5, 0.3322]], "relaxed_in": "r²SCAN", "starting_structure": "a calculated one from the Alexandria database"}, "ground_state": {"method": "r²SCAN", "program": "dft", "energy_above_hull_meV_per_atom": 51, "magnetic_order": "none"}, "notes_on_the_results": {"notes": ["The plasma frequency is 4.99 eV in the ab plane and 3.96 along c, with a root mean square of 4.67. On their own k-mesh, these sums have 1.00 states per eV and atom at the Fermi level.", "The resistivity times λ is 8.10 × 10⁻¹⁶ Ω m² in the ab plane and 13.0 along c, with a harmonic mean of 9.26."]}, "run_times": {"this_property": ["r²SCAN single point with band energies (12 atoms, 256 k-points, bands at 56 k-points): 29 s on 4 vCPUs (Intel Xeon).", "r²SCAN single point with band energies, 10 runs (12 atoms, 256 k-points): from 12 s (bands at 600 k-points) to 41 s (bands at 728 k-points) on 16 vCPUs, summing to 3.9 min.", "BoltzTraP2, band interpolation and Boltzmann transport, 5 runs (12 atoms): from 5 s (12 bands, 56 irreducible k-points) to 25 s (11 bands, 1,800 irreducible k-points) on 4 vCPUs (Intel Xeon), summing to 52 s.", "Together these used 68 vCPU-minutes."]}}